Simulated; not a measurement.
{"formula": "KNa2SbCl6", "space_group": "R3", "property": "band gap under pressure", "method": {"name": "r²SCAN+rVV10, from cells of slightly less and more volume with the shape and atoms relaxed, at 0 K", "program": "dft", "known_error": "In our tests of r²SCAN on nine mostly stiff crystals without moments, the gap's dE/d ln V was on average 1.0 eV from the measured one and its dE/dP 7 meV per GPa, though a soft crystal's error per GPa can be many times that."}, "notes": ["The slopes leave out spin–orbit coupling, which can change them.", "The remaining notes are on the crystal's structure and ground state.", "The gap of a halide in r²SCAN+rVV10 is typically 25 to 35% too narrow, by our tests.", "With spin–orbit coupling a gap in r²SCAN+rVV10 is usually too narrow, so it needn't be nearer the real one than the gap without."], "caution": "Some of these results are doubtful; see the notes after them.", "values": {"gap_slope_with_pressure_meV_per_GPa": -41.6, "gap_slope_with_log_volume_eV": 0.87, "least_direct_gap_slope_with_log_volume_eV": 0.5, "hydrostatic_bulk_modulus_GPa": 21.0}, "structure": {"cell": {"a": 7.123, "c": 18.829}, "sites": [["K", "3a", 0, 0, 0], ["Na", "3a", 0, 0, 0.2002], ["Na", "3a", 0, 0, 0.7184], ["Sb", "3a", 0, 0, 0.5194], ["Cl", "9b", 0.0111, 0.3461, 0.7829], ["Cl", "9b", 0.079, 0.7141, 0.2748]], "relaxed_in": "r²SCAN+rVV10", "starting_structure": "a calculated one from the Alexandria database"}, "ground_state": {"method": "r²SCAN+rVV10", "program": "dft", "energy_above_hull_meV_per_atom": 35, "band_gap_eV": 3.9, "band_gap_with_spin_orbit_eV": 3.72, "magnetic_order": "none"}, "notes_on_the_results": {"notes": ["With 2% less and more volume (steps of 0.02 in ln V), and the shape and atoms relaxed, the pressure changes by +0.44 and −0.40 GPa, which is a bulk modulus of 21.0 GPa. Each 1% of volume changes a by 0.27% and c by 0.45%.", "The r²SCAN+rVV10 gap changes by −17 meV when squeezed and by +18 meV when stretched, so dE/d ln V is 0.87 eV and dE/dP is −41.6 meV per GPa.", "The least direct gap changes by −9 meV when squeezed and by +11 meV when stretched, so its dE/d ln V is 0.50 eV and its dE/dP is −24.0 meV per GPa.", "A slope of under 1 eV in the volume is within the method's error, so even its sign is unsure."]}, "run_times": {"this_property": ["r²SCAN+rVV10 relaxation in a fixed cell, 5 runs (10 atoms, 162 k-points): from 5 s (1 step) to 20 s (3 steps) on 16 vCPUs, summing to 66 s.", "r²SCAN+rVV10 single point with band energies, 3 runs (10 atoms, 50 k-points, bands at 16 k-points): 6 s each on 4 vCPUs (AMD EPYC), summing to 18 s.", "Together these used 19 vCPU-minutes."]}}